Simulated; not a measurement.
{"formula": "Sc2Hf6Zr", "space_group": "C2/m", "property": "electric field gradients and quadrupole couplings", "method": {"name": "r²SCAN", "program": "dft", "known_error": "In our tests on 74 crystals, 83 quadrupole couplings of various elements lay typically 10% from the measured ones, and within 25% four times in five, though small ones can be far off."}, "notes": ["The gradients are for atoms at rest. Vzz is the tensor's principal value of largest size. A coupling is the size of eQVzz/h, for the isotope's tabulated quadrupole moment Q (Stone, IAEA, INDC(NDS)-0833, 2021). A site's number counts its element's sites in the structure's order.", "Spin–orbit coupling is left out, which can move the gradients at and beside Hf. In our tests it moved some heavy elements' by next to nothing, and Bi's in Bi₂Se₃ by over half."], "caution": "Some of these results are doubtful; see the notes after them.", "structure": {"cell": {"a": 15.4, "b": 3.207, "c": 10.666, "beta": 128.52}, "sites": [["Sc", "4i", 0.2941, 0, 0.921], ["Hf", "4i", 0.033, 0, 0.7358], ["Hf", "4i", 0.3301, 0, 0.6614], ["Hf", "4i", 0.3715, 0, 0.4108], ["Zr", "2a", 0, 0, 0]], "relaxed_in": "r²SCAN", "starting_structure": "a calculated one from the Alexandria database"}, "values": {"sites": {"Sc": {"Vzz_1e21_V_per_m2": -2.58, "asymmetry": 0.6, "Vzz_axis": "at 57° to its shortest bond (to Hf)", "isotope": "45Sc", "quadrupole_coupling_size_MHz": 13.7, "highest_NQR_line_MHz": 2.82}, "Hf1": {"Vzz_1e21_V_per_m2": -9.17, "asymmetry": 0.63, "isotope": "177Hf", "quadrupole_coupling_size_MHz": 747, "highest_NQR_line_MHz": 153}, "Hf2": {"Vzz_1e21_V_per_m2": 10.2, "asymmetry": 0.42, "isotope": "177Hf", "quadrupole_coupling_size_MHz": 834, "highest_NQR_line_MHz": 175}, "Hf3": {"Vzz_1e21_V_per_m2": 5.85, "asymmetry": 0.51, "isotope": "177Hf", "quadrupole_coupling_size_MHz": 476, "highest_NQR_line_MHz": 99.3}, "Zr": {"Vzz_1e21_V_per_m2": 7.33, "asymmetry": 0.63, "isotope": "91Zr", "quadrupole_coupling_size_MHz": 31.2, "highest_NQR_line_MHz": 8.77}}}, "ground_state": {"method": "r²SCAN", "program": "dft", "energy_above_hull_meV_per_atom": 40, "magnetic_order": "none"}, "notes_on_the_results": {"notes": ["At Hf1, Hf2, Hf3 and Zr, a coarser mesh of k-points may change the gradient by up to a quarter, or by 0.04 × 10²¹ V/m² where it is small."]}, "run_times": {"this_property": ["r²SCAN single point with electric field gradients, 2 runs (9 atoms): 53 s (960 k-points) and 1.8 min (1,944 k-points) on 16 vCPUs (Intel Xeon)."]}}